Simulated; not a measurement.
{"formula": "BaZnF4", "space_group": "Cmc2_1", "property": "the electronic and static permittivities, Born charges and optical vibrations at Γ", "method": {"name": "the dielectric response, starting from the crystal as relaxed in PBE0", "program": "our DFT code", "run_in": "PBE0", "as_run": ["Our DFT code calculated the response to a field and the vibrations at Γ by perturbation theory in PBE0, for the relaxed crystal. The force constants come from a coarser k-mesh than usual, and are corrected by the change that r²SCAN shows between the two."], "by_quantity": ["birefringence: PBE0, of the electrons alone, at long wavelengths; in size", "refractive index: PBE0, of the electrons alone, at long wavelengths"], "in_general": "Perturbation theory gives the electronic permittivity and, except in most magnets, the Born charges. Where it can't take the ground state's functional, another stands in. Harmonic vibrations give the ions' part. Against measurements, r²SCAN's electronic permittivity was typically 5% off (HSE06's 2%), at worst 31% high or 66% low, and the top frequency 3%. Across 120 crystals, r²SCAN's static permittivity was typically 4% off below 20, and 21% above. Our DFT code gives the electrons' response and force constants. A repeat uses VASP. Our own scripts take slopes where runs give only forces or Berry phases, impose symmetry and sum rules, find the modes, and apply Gonze and Lee's formulas."}, "notes": ["Our DFT code calculated the response to a field and the vibrations at Γ by perturbation theory in PBE0, for the relaxed crystal. The force constants come from a coarser k-mesh than usual, and are corrected by the change that r²SCAN shows between the two."], "values": {"electronic_permittivity": 2.29, "static_permittivity": 13.0, "refractive_index": 1.513, "birefringence": 0.032, "lowest_optical_vibration_at_Γ_in_cm⁻¹": 49, "highest_vibration_at_Γ_without_the_longitudinal_shift_in_cm⁻¹": 466, "highest_vibration_at_Γ_with_the_longitudinal_shift_in_cm⁻¹": 480}, "structure": {"cell": {"a": 4.185, "b": 14.779, "c": 5.897}, "sites": [["Ba", "4a", 0, 0.1504, 0], ["Zn", "4a", 0, 0.4149, 0.0442], ["F", "4a", 0, 0.0787, 0.5637], ["F", "4a", 0, 0.302, 0.2382], ["F", "4a", 0, 0.3362, 0.7721], ["F", "4a", 0, 0.4693, 0.3746]], "relaxed_in": "PBE0", "starting_structure": "a measured one from the Crystallography Open Database"}, "notes_on_the_results": {"notes": ["Electronic permittivity ε∞, with the ions held: 2.33 along a, 2.24 along b and 2.30 along c, with a mean of 2.29. Well below the gap and above the vibrations, the mean gives a refractive index of 1.513, and the birefringence is 0.032.", "Born charges in e, as means over directions: Ba +2.62 (principal values +2.29, +2.74 and +2.82), Zn +2.28, F1 −1.22 (principal values −1.69, −1.14 and −0.84), F2 −1.25, F3 −1.23 (principal values −1.44, −1.24 and −1.00), F4 −1.21 (principal values −1.57, −1.02 and −1.02). For a shift and a field along c they are +2.62, +2.34, −1.09, −1.21, −1.41 and −1.25.", "Static permittivity, with the ions free and the cell held: 10.0 along a, 19.1 along b and 9.91 along c, with a mean of 13.0. Of the 10.7 that the ions add to the mean, 4.14 comes from the vibration at 49 cm⁻¹ (kinetic energy 57% Ba and 34% F), 1.38 from that at 171 cm⁻¹ (72% F and 28% Zn) and 0.93 from that at 195 cm⁻¹ (88% F and 10% Ba). The polar vibrations' mean frequency, weighted by what each adds and taken over inverse squares, is 71 cm⁻¹.", "Optical vibrations at Γ, without the longitudinal shift, run from 49 to 466 cm⁻¹, and number 33. The lowest one's kinetic energy is 57% Ba and 34% F, and the highest one's 97% F. With the field that a long polar wave brings, the highest frequency in any direction is 480 cm⁻¹, and that vibration's kinetic energy is 88% F and 12% Zn."]}, "run_times": {"this_calculation": ["Our DFT code, PBE0 DFPT Γ-point phonons with their ground state (12 atoms, 36 k-points): 15 min on 16 vCPUs (AMD EPYC).", "Our DFT code, r²SCAN DFPT Γ-point phonons with their ground state, 2 runs (12 atoms): 95 s (36 k-points) and 3.5 min (48 k-points) on 16 vCPUs (Intel Xeon).", "Our DFT code, PBE0 single point (12 atoms, 20 k-points): 29 s on 16 vCPUs (AMD EPYC).", "Our DFT code, PBE0 DFPT permittivity and Born charges with their ground state (12 atoms, 20 k-points): 1.9 min on 16 vCPUs (AMD EPYC).", "Together these used 6.1 vCPU-hours."]}}